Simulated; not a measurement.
{"formula": "Ag4Al3", "space_group": "Cm", "property": "optical response and colour of a metal", "method": {"name": "r²SCAN", "program": "dft", "known_error": "In our tests on 21 metals, its reflectance near 633 nm missed the measured one by 4 percentage points in the median, but by 19 to 28 in copper, TiN and AuAl₂, and in an earlier test by 38 in VN."}, "notes": ["The spectrum is that of independent particles, without local fields or spin–orbit coupling. The free electrons' damping isn't calculated, but taken as 0.1 eV. The transitions between bands are smeared by 0.1 eV, and their lifetimes, which would smooth peaks and dips, are left out.", "A reflectance is a flat surface's at normal incidence, and the colour is that of its mirror reflection in daylight. They and ε are means over polarisations. The film is free-standing and has that mean ε, and the sunlight is AM1.5G. The sphere is far smaller than the wavelength, and a value for a range is a mean over photon energy.", "r²SCAN puts the filled d bands of Ag too high, so any transitions from them begin too low, in a true metal by some tenths of an eV.", "The lowest plasmon is taken as the first energy at which ε₁ rises through zero with an ε₂ under 2, or under 5 if that zero is sharp. The strongest peak of energy loss can lie far higher. Over 8 eV ε₁ often grazes zero, so the plasmon can be many eV wide, and another zero could have counted. Its energy hasn't been tested against measurement."], "values": {"unscreened_plasma_energy_of_free_electrons_eV": 6.42, "least_unscreened_plasma_energy_over_polarisations_eV": 5.51, "polarisation_of_plasmon_and_onset": "in the direction in which the crystal conducts best", "lowest_plasmon_eV": 10.0, "interband_onset_eV": null, "reflectance_percent": {"450 nm": 72, "550 nm": 74, "633 nm": 77, "650 nm": 77}, "permittivity_at_633_nm": {"ε1": -20, "ε2": 19}, "interband_ε2": {"0.5 eV": 125, "0.75 eV": 81, "1 eV": 53, "1.25 eV": 39, "1.5 eV": 30, "2 eV": 18, "3 eV": 9.5, "5 eV": 3.4}, "plasmonic_quality_−ε1/ε2_at_633_nm": 1.0, "colour_CIELAB": {"L*": 89, "a*": 1, "b*": 2, "C*": 2}, "sunlight_absorbed_by_an_opaque_piece_percent": 22, "daylight_through_a_10_nm_film_percent": 20, "width_of_hyperbolic_range_eV": 0.0, "absorption_of_a_small_sphere_in_water_um2_per_um3": {"400 to 700 nm": 12, "700 to 1350 nm": 2.4}, "mean_interband_ε2_from_800_to_2500_nm": 61}, "structure": {"cell": {"a": 12.12, "b": 2.96, "c": 6.906, "beta": 111.66}, "sites": [["Ag", "2a", 0, 0, 0], ["Ag", "2a", 0.1346, 0, 0.4365], ["Ag", "2a", 0.2803, 0, 0.8565], ["Ag", "2a", 0.7228, 0, 0.16], ["Al", "2a", 0.4267, 0, 0.2894], ["Al", "2a", 0.5686, 0, 0.7231], ["Al", "2a", 0.8534, 0, 0.5785]], "relaxed_in": "r²SCAN", "starting_structure": "a calculated one from the Alexandria database"}, "ground_state": {"method": "r²SCAN", "program": "dft", "energy_above_hull_meV_per_atom": 29, "magnetic_order": "none"}, "notes_on_the_results": {"notes": ["The free electrons' plasma energy is 6.42 eV (6.9 along b, 6.7 at 28° from a and 5.5 at 50° from c). The plasmon is given for light polarised in the direction in which the crystal conducts best. With the transitions between bands, the lowest plasmon lies at 10.00 eV, where that polarisation's ε₁ rises through zero and ε₂, with the free electrons' part, is 1.6.", "For light polarised in the direction in which the crystal conducts best, the ε₂ of the transitions between bands is already over 1 at 0.3 eV, the lowest energy that is looked at, so no onset is given. A clear window, in which it stays under 1 just above the plasmon, is looked for only where the plasmon lies under 5 eV.", "At 633 nm, by axis, ε is −25 + 12i along b, −20 + 19i at 17° from a and −15 + 27i at 39° from c. Depending on the polarisation, the reflectance runs from 70 to 85%, a contrast of 15 points.", "The absorption of a small sphere of it in water has no strong, clear peak between 0.5 and 5 eV, but rises to 154 μm² per μm³ by 5 eV. The sphere's plasmon needs ε₁ near −3.5 and a small ε₂.", "The remaining notes are on the crystal's structure and ground state.", "The crystal's relaxation began in space group P1 with 7 atoms in the primitive cell, and ended within 0.03 Å of the higher symmetry of space group Cm.", "Another structure of this formula, one from Alexandria in space group Immm, lies 16 meV per atom below the crystal."]}, "run_times": {"this_property": ["r²SCAN single point with independent-particle optics (7 atoms, 616 k-points, 308-point k-mesh for the optics, 79 bands, k·p interpolation between the k-points): 37 s on 16 vCPUs (Intel Xeon)."]}}